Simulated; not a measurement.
{"material": "amorphous SiO₂/largely crystalline HfO₂ with an oxide layer of 50% Ba and 50% Dy", "family": "dipole layers between amorphous silica and largely crystalline hafnia", "design": {"dopant": "Dy", "codopant": "Ba", "share": 50}, "added_cations_1e14_per_cm2": {"Ba": 3.63, "Dy": 3.63}, "method": "Learned potentials made this structure. NEP89 quenched the two films, and PET-MAD relaxed them, and then, with every mass set to 25 u, melted the middle of the stack at 5000 K, held it at 3200 K for 4.5 ps, cooled it to 1400 K in 9 ps and then to 100 K, and relaxed it. r²SCAN in our DFT code at 500 eV (PAW, Γ point, dipole correction) then relaxed it for up to 12 steps, towards 0.12 eV/Å. Atoms tagged 0 stayed where the potentials put them, and those tagged 2 moved as one body. The undoped stacks' and crystalline oxides' values were calculated beforehand in our DFT code, with the same PAW files. A threshold shift is the vacuum step of a blank, which is the same stack with a layer of HfO₂, less this stack's. The learned potential is poor for open 4f shells, so it melted Y in place of Dy, and only the DFT relaxation tells the two apart. There Dy is trivalent, with its 4f electrons held in the core, so their levels are left out of the gap.", "check_against_measurements": "This method missed its check: for six elements, differences between mean shifts were 0.32 V off, where 0.25 was allowed and predicting no change gives 0.44. That supports a large change's direction, and not its size. The other quantities are unchecked. No measured shift was compared for Ba. Measured with Dy alone, in other stacks: about −0.25 V from a 1 nm cap, of which an unknown share reached the interface (Van Elshocht et al., Journal of Vacuum Science and Technology B 27, 209, 2009).", "limits": "There is no silicon channel, gate metal or fixed charge, and the layer was put at the interface by hand. The potentials have no explicit long-range electrostatics. PET-MAD's energies favour large dipoles more than r²SCAN's do, so it probably exaggerates differences between layers. The slab's free faces can set its gap. The melt's height is fixed by an assumed volume for each oxide, which the added thickness mostly repeats.", "note": "This is one small glass. Its step scatters from glass to glass by 0.6 to 1.2 V, depending on the layer, so only the mean of many is a prediction. A state's shares are as our DFT code divides it among the atoms, and another division would give other shares.", "caution": "Some of these results are doubtful; see the notes after them.", "zero_of_the_shifts": "The blank only adds HfO₂ to HfO₂, which should shift nothing, yet its vacuum step lies 0.26 ± 0.05 V from that of the stack with no layer, for an unknown cause. So the zero of these shifts is unsure by about that much, and those from the blank were mostly more negative than the measured ones.", "threshold_shift_of_all_cells_V": {"mean": -0.98, "standard_error": 0.08, "cells": 128, "mean_from_the_stack_with_no_layer": -0.715}, "r2SCAN": {"vacuum_step_hafnia_less_silica_eV": -1.964, "slab_gap_eV": 3.412, "highest_filled_state_shares": {"O": 0.93, "Si": 0.01, "Hf": 0.0, "Ba": 0.02, "Dy": 0.03}, "lowest_empty_state_shares": {"O": 0.4, "Si": 0.0, "Hf": 0.6, "Ba": 0.0, "Dy": 0.0}, "threshold_shift_V": 1.167, "largest_force_left_eV_per_angstrom": 0.279, "dopants": {"Ba": {"effective_coordination_number": 5.57, "oxygen_bond_angstrom": 2.749, "share_of_its_oxygens_on_Si": 0.71, "share_of_its_oxygens_on_Hf": 0.38}, "Dy": {"effective_coordination_number": 4.9, "oxygen_bond_angstrom": 2.236, "share_of_its_oxygens_on_Si": 0.61, "share_of_its_oxygens_on_Hf": 0.33}}, "Si_O_Si_bridges": 39, "oxygens_on_one_Si": 18, "O_O_bonds": 0}, "structure_from_the_learned_potentials": {"cell_angstrom": [10.5, 10.5, 29.0], "elements": "O Si O O Si O O O Si O O O Si Si O O Si O O Si Si Si O O O O O O O Si Si O O Si O Si Si O Si O O O O O O O Si O O Si O Si O Si O Si O O O Si O O O Si O O Si Si O O O O O O Hf O O Hf O Hf O Hf O O Hf O O O O O O Hf O O Hf Hf O O Hf O Hf O O O O O O Hf Hf Hf O Hf O Hf Hf O Hf O O O O Hf O O O Hf Hf O O Hf O O O Hf O O Hf O O O Hf O O O O O Ba Dy Ba O O Dy O O Dy Dy Ba O O Ba O O", "tags": "111010011110011110000000011011011100110100001000111110100110100100001011222122221211212122112121111122112111112221121122112212211222121112221221111111111111111111", "positions_angstrom": [[9.442, 7.004, 14.034], [9.2, 8.579, 13.822], [5.998, 6.19, 8.89], [5.727, 4.44, 7.137], [4.243, 7.208, 11.684], [9.86, 3.636, 5.737], [4.069, 10.345, 7.476], [7.51, 8.109, 10.332], [2.215, 1.861, 15.308], [7.082, 4.019, 9.642], [5.699, 7.812, 12.279], [3.89, 1.062, 5.133], [5.192, 7.603, 5.921], [5.968, 1.296, 10.936], [0.864, 4.917, 9.843], [3.238, 5.707, 8.848], [1.67, 6.133, 9.073], [2.062, 2.992, 5.486], [9.553, 6.292, 5.895], [6.739, 4.906, 8.295], [4.602, 10.347, 5.931], [10.162, 10.208, 6.363], [0.714, 2.523, 7.674], [4.682, 3.587, 5.049], [3.867, 2.398, 7.392], [7.916, 8.933, 12.875], [1.723, 3.039, 11.429], [0.279, 1.008, 5.566], [8.902, 2.294, 8.862], [8.613, 8.734, 9.245], [3.622, 2.554, 5.772], [9.436, 3.614, 11.108], [4.969, 2.038, 11.925], [6.856, 8.759, 11.653], [6.201, 0.14, 6.098], [4.479, 6.776, 8.765], [9.408, 6.586, 17.316], [9.696, 9.374, 10.225], [4.22, 1.172, 8.418], [3.032, 1.313, 9.538], [7.399, 4.626, 5.161], [4.439, 8.884, 5.223], [8.222, 4.952, 7.608], [5.248, 6.187, 5.127], [5.566, 1.284, 9.324], [1.017, 6.368, 7.603], [5.783, 4.693, 5.545], [9.318, 7.638, 8.231], [7.891, 7.053, 16.777], [0.533, 4.207, 11.239], [3.052, 8.08, 12.356], [1.993, 1.558, 10.735], [7.145, 7.868, 20.014], [8.778, 4.847, 6.062], [6.143, 10.222, 11.411], [7.301, 9.563, 6.601], [8.658, 9.953, 5.822], [0.49, 1.368, 10.112], [1.506, 7.435, 9.941], [10.303, 7.266, 6.987], [7.494, 1.93, 11.101], [10.142, 0.188, 7.917], [4.367, 7.405, 7.292], [8.24, 2.999, 10.134], [7.586, 9.566, 8.204], [0.325, 8.695, 6.333], [10.347, 1.604, 8.685], [0.586, 2.57, 6.058], [3.067, 5.251, 14.681], [6.732, 8.081, 6.198], [8.958, 5.925, 18.776], [4.343, 7.695, 10.086], [8.687, 9.499, 21.936], [5.188, 6.776, 22.136], [1.689, 8.251, 23.521], [6.892, 5.282, 20.32], [3.43, 1.855, 23.945], [10.435, 0.414, 22.415], [5.181, 4.247, 21.939], [10.435, 5.663, 22.422], [10.276, 5.461, 16.517], [5.19, 8.25, 23.526], [3.478, 8.336, 19.878], [2.936, 2.093, 13.895], [6.936, 0.412, 22.422], [1.856, 9.725, 17.803], [6.934, 1.852, 23.95], [7.007, 10.47, 20.364], [10.438, 9.546, 23.888], [1.686, 6.776, 22.133], [10.19, 7.973, 17.452], [6.978, 1.153, 18.687], [1.684, 1.527, 22.129], [8.669, 3.216, 15.427], [8.682, 2.999, 23.526], [1.336, 2.357, 20.1], [2.928, 0.564, 20.169], [5.947, 3.833, 14.765], [3.588, 1.48, 18.305], [1.515, 2.078, 18.181], [1.682, 2.998, 23.523], [6.941, 9.546, 23.899], [8.22, 9.987, 18.207], [10.494, 9.312, 13.209], [3.437, 7.106, 23.945], [4.884, 5.676, 18.7], [3.412, 1.561, 16.349], [5.253, 3.948, 19.617], [7.166, 9.298, 16.413], [1.736, 9.357, 19.77], [10.434, 1.851, 23.946], [3.436, 5.663, 22.42], [8.687, 6.777, 22.134], [0.714, 9.242, 16.253], [8.397, 3.971, 19.634], [8.685, 1.529, 22.133], [6.786, 6.432, 18.514], [6.861, 0.938, 16.529], [3.44, 9.548, 23.897], [10.439, 7.104, 23.95], [0.042, 8.325, 20.092], [8.748, 9.076, 19.907], [5.193, 9.497, 21.94], [5.186, 1.525, 22.136], [7.06, 4.455, 17.833], [8.689, 8.25, 23.523], [6.935, 5.662, 22.424], [8.973, 9.356, 15.292], [10.408, 3.682, 19.703], [3.435, 0.413, 22.419], [6.925, 4.294, 23.9], [1.692, 9.498, 21.936], [5.855, 8.195, 17.893], [5.182, 3.0, 23.525], [0.172, 0.582, 20.317], [5.094, 0.11, 18.626], [5.328, 9.0, 19.761], [8.676, 4.249, 21.942], [6.94, 7.102, 23.951], [1.682, 4.247, 21.939], [6.914, 3.032, 16.28], [10.428, 4.294, 23.896], [3.431, 4.298, 23.897], [6.88, 2.692, 20.126], [2.05, 0.392, 11.819], [3.391, 3.089, 19.752], [4.18, 10.272, 13.479], [1.055, 5.826, 14.593], [7.96, 5.079, 13.427], [5.718, 8.965, 15.245], [1.137, 3.077, 15.449], [1.094, 8.921, 11.321], [0.421, 4.952, 12.646], [4.314, 5.628, 11.98], [10.316, 3.273, 17.091], [4.12, 3.894, 13.343], [4.076, 7.102, 16.172], [8.538, 2.437, 18.185], [1.708, 7.841, 15.423], [10.27, 1.415, 13.307], [5.348, 2.569, 18.056], [1.248, 0.501, 15.268]]}, "structure_after_r2SCAN": {"cell_angstrom": [10.5, 10.5, 29.0], "elements": "O Si O O Si O O O Si O O O Si Si O O Si O O Si Si Si O O O O O O O Si Si O O Si O Si Si O Si O O O O O O O Si O O Si O Si O Si O Si O O O Si O O O Si O O Si Si O O O O O O Hf O O Hf O Hf O Hf O O Hf O O O O O O Hf O O Hf Hf O O Hf O Hf O O O O O O Hf Hf Hf O Hf O Hf Hf O Hf O O O O Hf O O O Hf Hf O O Hf O O O Hf O O Hf O O O Hf O O O O O Ba Dy Ba O O Dy O O Dy Dy Ba O O Ba O O", "tags": "111010011110011110000000011011011100110100001000111110100110100100001011222122221211212122112121111122112111112221121122112212211222121112221221111111111111111111", "positions_angstrom": [[8.857, 6.889, 13.692], [8.916, 8.478, 13.646], [5.99, 6.172, 8.923], [5.727, 4.44, 7.137], [4.258, 7.287, 11.648], [9.86, 3.636, 5.737], [4.069, 10.345, 7.476], [7.49, 8.128, 10.264], [1.687, 1.919, 14.981], [7.109, 4.044, 9.668], [5.774, 7.791, 12.187], [3.89, 1.062, 5.133], [5.192, 7.603, 5.921], [5.9, 1.343, 10.856], [0.812, 4.792, 9.65], [3.242, 5.709, 8.865], [1.65, 6.079, 9.066], [2.062, 2.992, 5.486], [9.553, 6.292, 5.895], [6.739, 4.906, 8.295], [4.602, 10.347, 5.931], [10.162, 10.208, 6.363], [0.714, 2.523, 7.674], [4.682, 3.587, 5.049], [3.867, 2.398, 7.392], [7.863, 9.272, 12.654], [1.828, 3.069, 11.276], [0.279, 1.008, 5.566], [8.864, 2.251, 8.817], [8.635, 8.749, 9.226], [3.622, 2.554, 5.772], [9.462, 3.526, 11.065], [4.895, 2.093, 11.826], [6.783, 8.857, 11.508], [6.201, 0.14, 6.098], [4.479, 6.776, 8.765], [8.963, 6.608, 17.112], [9.705, 9.375, 10.236], [4.22, 1.172, 8.418], [3.035, 1.246, 9.533], [7.399, 4.626, 5.161], [4.439, 8.884, 5.223], [8.222, 4.952, 7.608], [5.248, 6.187, 5.127], [5.594, 1.388, 9.243], [1.017, 6.368, 7.603], [5.783, 4.693, 5.545], [9.318, 7.638, 8.231], [7.468, 7.134, 16.548], [0.553, 4.164, 11.101], [3.121, 8.15, 12.378], [1.973, 1.507, 10.718], [6.483, 7.874, 19.741], [8.778, 4.847, 6.062], [5.969, 10.248, 11.248], [7.301, 9.563, 6.601], [8.658, 9.953, 5.822], [0.451, 1.4, 10.123], [1.463, 7.293, 10.054], [10.303, 7.266, 6.987], [7.452, 1.924, 11.076], [10.142, 0.188, 7.917], [4.367, 7.405, 7.292], [8.249, 2.969, 10.099], [7.586, 9.566, 8.204], [0.325, 8.695, 6.333], [10.347, 1.604, 8.685], [0.586, 2.57, 6.058], [2.683, 5.166, 14.449], [6.732, 8.081, 6.198], [8.438, 6.089, 18.602], [4.333, 7.748, 10.051], [8.102, 9.599, 21.565], [4.603, 6.876, 21.764], [1.104, 8.35, 23.15], [6.312, 5.3, 19.947], [2.845, 1.954, 23.574], [9.85, 0.514, 22.044], [4.596, 4.347, 21.567], [9.85, 5.763, 22.051], [9.717, 5.382, 16.353], [4.605, 8.35, 23.154], [2.877, 8.391, 19.553], [2.51, 2.11, 13.626], [6.351, 0.512, 22.051], [1.366, 9.821, 17.449], [6.349, 1.952, 23.579], [6.418, 10.5, 20.012], [9.853, 9.645, 23.517], [1.101, 6.876, 21.762], [9.841, 7.941, 17.139], [6.418, 1.168, 18.34], [1.1, 1.626, 21.758], [8.256, 2.97, 15.066], [8.097, 3.099, 23.155], [0.812, 2.441, 19.738], [2.372, 0.632, 19.83], [5.526, 3.829, 14.431], [3.059, 1.508, 17.946], [1.01, 2.123, 17.836], [1.097, 3.098, 23.151], [6.356, 9.646, 23.527], [7.707, 9.995, 17.925], [10.386, 9.078, 13.298], [2.852, 7.206, 23.574], [4.394, 5.64, 18.236], [2.89, 1.525, 16.006], [4.694, 3.972, 19.275], [6.767, 9.248, 16.144], [1.151, 9.427, 19.394], [9.849, 1.951, 23.575], [2.851, 5.763, 22.049], [8.102, 6.876, 21.763], [0.32, 9.186, 15.866], [7.846, 4.01, 19.24], [8.1, 1.629, 21.762], [6.25, 6.467, 18.176], [6.344, 0.908, 16.17], [2.855, 9.648, 23.525], [9.854, 7.204, 23.578], [-0.534, 8.408, 19.777], [8.129, 9.032, 19.605], [4.608, 9.597, 21.569], [4.601, 1.625, 21.765], [6.724, 4.526, 17.418], [8.104, 8.35, 23.152], [6.35, 5.761, 22.052], [8.63, 9.274, 15.093], [9.843, 3.699, 19.279], [2.85, 0.512, 22.048], [6.34, 4.394, 23.528], [1.107, 9.597, 21.564], [5.34, 8.235, 17.549], [4.597, 3.1, 23.153], [-0.36, 0.682, 19.961], [4.53, 0.136, 18.257], [4.727, 9.036, 19.406], [8.091, 4.349, 21.57], [6.354, 7.202, 23.579], [1.097, 4.347, 21.568], [6.505, 3.012, 15.93], [9.842, 4.394, 23.524], [2.846, 4.397, 23.525], [6.329, 2.728, 19.768], [2.007, 0.29, 11.735], [2.841, 3.154, 19.415], [4.057, 10.498, 13.454], [0.64, 5.618, 14.462], [7.11, 5.253, 12.792], [5.463, 8.847, 14.851], [0.74, 3.248, 15.154], [1.063, 8.822, 11.413], [0.524, 5.078, 12.381], [4.366, 5.704, 11.948], [9.798, 3.18, 16.761], [3.681, 3.89, 13.083], [3.733, 7.03, 15.678], [7.963, 2.419, 17.824], [1.321, 7.682, 15.22], [9.426, 1.225, 13.144], [4.834, 2.619, 17.702], [0.628, 0.644, 15.025]]}, "notes_on_the_results": {"known_limit": "Where our DFT code holds a lanthanide's 4f shell in the core, it uses pslibrary's PAW files with an added f projector. That projector was set by agreement with VASP, so a repeat in VASP isn't wholly independent. "}, "run_times": ["melt and quench of 2 cells with the learned potential PET-MAD, 64 runs (162 atoms): 2,044 to 5,319 s each on 4 vCPUs (AMD EPYC, Intel Xeon).", "r²SCAN relaxation in our DFT code, 128 runs (162 atoms): 120 to 1,355 s each on 16 vCPUs (AMD EPYC, Intel Xeon).", "HSE06 single point in our DFT code, 4 runs (162 atoms): 487 to 841 s each on 16 vCPUs (AMD EPYC)."]}